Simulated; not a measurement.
{"formula": "Ba4SiSb4", "space_group": "P4_2/nmc", "property": "Mössbauer parameters", "of": {"nucleus": "121Sb"}, "method": {"name": "r²SCAN+rVV10", "program": "dft", "known_error": "In our tests its isomer shifts missed 16 measured ones by 0.5 mm/s on average, and its quadrupole couplings missed 83 measured ones of various elements, three of them Sb's, by 10% in the median."}, "notes": ["The parameters are for atoms at rest. Velocities are for the γ ray of 37.13 keV. The coupling is eQVzz, for the ground level's tabulated quadrupole moment Q of −543 mb (Stone, IAEA, INDC(NDS)-0833, 2021).", "The isomer shift is against InSb, from the density at the nucleus by a straight line that is fitted to the measured shifts of 16 sites. In our tests that line put InSb itself at +0.47 mm/s, and not at zero. How well it ranks similar crystals hasn't been tested.", "Spin–orbit coupling is left out, which can move the gradients at and beside Sb. In our tests it moved some heavy elements' by next to nothing, and Bi's in Bi₂Se₃ by over half.", "The remaining notes are on the crystal's structure and ground state.", "The ground state's two gaps alone don't show whether spin–orbit coupling has inverted the bands.", "With spin–orbit coupling a gap in r²SCAN+rVV10 is usually too narrow, unless the bands are inverted, so it needn't be nearer the real one than the gap without."], "caution": "The crystal's structure or ground state is in some doubt; see the notes after the results.", "values": {"sites": {"Sb": {"isomer_shift_mm_per_s": 0.73, "quadrupole_coupling_mm_per_s": -15.53, "Vzz_1e21_V_per_m2": 35.4, "asymmetry": 0.27, "Vzz_axis": "towards a neighbouring Si"}}}, "structure": {"origin_choice": 2, "cell": {"a": 9.898, "c": 7.165}, "sites": [["Ba", "8g", 0.25, 0.015, 0.5585], ["Si", "2a", 0.75, 0.25, 0.75], ["Sb", "8g", 0.25, 0.5254, 0.051]], "relaxed_in": "r²SCAN+rVV10", "starting_structure": "a calculated one from the Alexandria database"}, "ground_state": {"method": "r²SCAN+rVV10", "program": "dft", "energy_above_hull_meV_per_atom": 33, "magnetic_order": "none"}, "notes_on_the_results": {"notes": ["By Löwdin's projections, Sb's valence shell holds 1.55 s and 3.84 p electrons, of which the p orbital along the axis of Vzz holds 0.99 electrons, and the two across it 1.42 each on average. These counts move charge from anions to cations, so they compare only between sites with like neighbours, and to about 0.03 electron. In our tests such counts followed large changes of a gradient, but not always those of about 10%. In a few test crystals an s electron was worth about −19 mm/s of shift, and a p electron +1.", "The remaining notes are on the crystal's structure and ground state.", "In r²SCAN+rVV10, a gap as narrow as this crystal's is often half the real one, or less."]}, "run_times": {"this_property": ["r²SCAN+rVV10 single point with electric field gradients (18 atoms, 54 k-points): 48 s on 4 vCPUs (Intel Xeon).", "r²SCAN+rVV10 single point (18 atoms, 54 k-points): 90 s on 4 vCPUs (Intel Xeon).", "Together these used 9.2 vCPU-minutes."]}}